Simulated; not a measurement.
{"formula": "ZrO2", "space_group": "Fm-3m", "property": "a calculation that gave no result", "of": "relaxed structure and ground state", "method": {"name": "AM05", "program": "VASP 6.6.1", "in_general": "The crystal is relaxed with density functional theory in VASP, a plane-wave PAW code, using AM05, a GGA functional, with spin. DFT starts from a learned potential's guess (PET-MAD or PET-OMat) where that lies near the starting structure, and from the starting structure too where the guess goes far. A few collinear magnetic orders are tried wherever a moment survives, and the relaxation keeps the starting symmetry unless such an order lowers it. All this is at 0 K, for perfectly ordered crystals, without zero-point energy, spin–orbit coupling, a Hubbard U or long-range dispersion forces. VASP gives the energies, forces and stresses, and our own optimiser moves the atoms and the cell, with the stress corrected for the finite cutoff.", "caveats": ["Pure ZrO₂ is cubic only when very hot. Cubic crystals measured at room temperature usually hold Y or Ca, with O vacancies. This is the pure oxide."]}, "notes": ["Its times may leave out other runs that it had begun."], "structure": {"relaxed_in": null, "starting_structure": "a measured one from the Crystallography Open Database", "before_relaxation": {"space_group": "Fm-3m", "cell": {"a": 5.09}, "sites": [["Zr", "4a", 0, 0, 0], ["O", "8c", 0.25, 0.25, 0.25]]}}, "notes_on_the_results": {"notes": ["The electrons did not reach self-consistency."]}, "run_times": {"this_calculation": ["VASP, AM05 single point, with its SCF unconverged, 2 runs (3 atoms, 5×5×5 k-mesh, spin-polarised, light settings): 4.0 to 4.5 min each on 16 vCPUs (AMD EPYC).", "VASP, check of an input that wasn't run, unfinished: 2 s on 16 vCPUs (AMD EPYC).", "Together these used 2.3 vCPU-hours."]}}